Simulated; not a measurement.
{"formula": "Cr2(PO4)I", "space_group": "P2_1/c", "property": "refractive index and optical absorption", "method": {"name": "r²SCAN+U by independent particles, moved to HSE06's gap, without excitons, local fields, phonons or spin–orbit coupling", "program": "dft", "known_error": "We have no test on magnets, and in our tests on 54 other crystals with direct gaps over 1.2 eV, it missed the refractive index measured below the gap by 3% on average."}, "notes": ["In a magnet one shift for all transitions is crude, and those within an ion's own shell, which colour many such crystals, are missing. Its magnetic order, with its orbitals, has less symmetry than the given structure, and so adds to any difference between polarisations. Domains, or warmth, would average that part out. If p, d or f levels of I form a band edge, spin–orbit coupling mixes them, which can brighten a weak or forbidden transition, though not one that parity forbids, and can shrink the spread between polarisations.", "The onsets share the error of HSE06's gap. In our tests on 44 magnetic insulators of 3d metals, HSE06 missed the measured gap, mostly an edge of absorption, by 0.7 eV on average, and was usually too wide.", "The remaining notes are on the crystal's structure and ground state.", "In our tests on oxides, the gap in r²SCAN with a U missed measured ones by 0.5 eV on average, and was about as often too wide as too narrow.", "r²SCAN+U can choose the wrong magnetic order, or give one to a crystal that really has none."], "values": {"refractive_index_at_long_wavelengths": 1.93, "electronic_permittivity": 3.73, "refractive_index_at_589_nm": 1.98, "refractive_index_at_589_nm_by_polarisation": {"at 3° from a": 1.91, "at 3° from b": 1.99, "nearly perpendicular to the ab plane": 2.03}, "birefringence_at_long_wavelengths": 0.095, "birefringence_at_589_nm": 0.116, "abbe_number": 25, "onset_of_direct_absorption_at_1_per_μm_eV": 3.19, "onset_above_band_gap_eV": 0.05, "onset_of_direct_absorption_at_10_per_μm_eV": 5.04, "direct_absorption_at_589_nm_per_μm": 0, "efficiency_of_an_ideal_solar_cell_0.5_μm_thick_by_direct_absorption_percent": 2.5}, "structure": {"cell": {"a": 6.418, "b": 6.333, "c": 12.581, "beta": 104.83}, "sites": [["Cr", "4e", 0.0399, 0.1494, 0.1014], ["Cr", "4e", 0.4094, 0.5088, 0.1063], ["P", "4e", 0.0737, 0.1306, 0.3771], ["O", "4e", 0.0347, 0.1647, 0.9375], ["O", "4e", 0.055, 0.1713, 0.2587], ["O", "4e", 0.0977, 0.0332, 0.6077], ["O", "4e", 0.3001, 0.0376, 0.4362], ["I", "4e", 0.5026, 0.0289, 0.1599]], "relaxed_in": "r²SCAN+U (U = 1 eV on Cr)", "starting_structure": "a calculated one from the Materials Project"}, "ground_state": {"method": "r²SCAN+U", "program": "dft", "energy_above_hull_meV_per_atom": 24, "magnetic_order": "antiferromagnetic"}, "notes_on_the_results": {"notes": ["Every transition is moved up by 1.46 eV, which makes the least direct gap 3.15 eV, as in HSE06. That is also its band gap, to within 0.02 eV.", "The transition across r²SCAN+U's least direct gap is forbidden or nearly so: its Kane energy 2|p|²/m is under 0.01 eV. The first transition at that point whose mean Kane energy is 1 eV or more lies 2.29 eV higher.", "Some polarisation reaches 1 per μm at 3.17 eV, and each has done so by 3.41 eV. But they don't all reach it at once until 4.16 eV.", "Up to 10 eV, the mean ε₂, smoothed by 0.1 eV, has peaks of 0.35 at 3.4 eV, 0.39 at 4.1 eV, 3.0 at 5.6 eV and 4.0 at 8.5 eV.", "Sunlight (AM1.5G) offers 1.2 mA/cm² above the band gap of 3.13 eV, of which a film 500 nm thick on a mirror, with no reflection at its front, absorbs 1.0. With only the radiative loss of a perfect absorber with that gap, a film's efficiency would be 2.5%."]}, "run_times": {"this_property": ["HSE06 single point with band energies (64 atoms, 6 k-points, bands at 3 k-points, spin-polarised): 2.1 min on 32 vCPUs (AMD EPYC).", "r²SCAN+U single point with independent-particle optics (64 atoms, 48 k-points, 580 bands, k·p interpolation between the k-points, spin-polarised): 8.9 min on 16 vCPUs (AMD EPYC).", "r²SCAN+U single point with independent-particle optics (64 atoms, 48 k-points, 1 k-point for the optics, 173 empty bands, spin-polarised): 13 min on 16 vCPUs (AMD EPYC).", "Together these used 6.9 vCPU-hours."]}}